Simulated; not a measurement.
{"formula": "ZrV8W3", "space_group": "P3m1", "property": "orbital make-up of the electronic states", "method": {"name": "r²SCAN, with Löwdin's projections of the states", "program": "our DFT code", "known_error": "In our tests on 61 crystals, our DFT code and VASP agreed within 0.05 eV on a centre and 1 point on a share nine times in ten, but another choice of orbitals often changes a share by 10 to 60% of itself, and typically moves a centre by 0.1 eV, or by 0.3 for an early metal's d and 0.7 for a metal's p."}, "notes": ["Our DFT code projects the states on free atoms' orbitals, made orthogonal by Löwdin's method, and our own script averages over energy, so counts and shares are approximate.", "A shell's centre is the mean energy of the middle 80% of its filled states, over all its element's atoms, and its marks are the means around their 10% and 90% points. Its count includes its share of the bonds, so a formally empty shell has one too.", "Energies are from the Fermi level, and states are counted down to −17 eV. A shell may have gaps between its marks, so its centre is a mean and needn't be a level. Weight in a distant band can pull a mark far out, and the centre too.", "Densities of states are of both spins, and are converged to about 5%, except beside narrow peaks and in dips. Those at the Fermi level are averaged over about 0.1 eV, so beside a steep edge they take in its tail.", "The rest of the states lies in shells that aren't named, such as most elements' outer s, or in no orbital, as between the atoms. Most metals' empty p shells aren't projected on, so their neighbours' counts and shares take in part of that weight.", "These states are calculated without spin–orbit coupling, which would split W 5d."], "values": {"filled_shells": {"Zr 4d": {"electrons_per_atom": 3.2, "centre_eV": -1.69, "lower_mark_eV": -3.7, "upper_mark_eV": -0.6}, "V 3d": {"electrons_per_atom": 4.0, "centre_eV": -1.59, "lower_mark_eV": -3.4, "upper_mark_eV": -0.5}, "W 5d": {"electrons_per_atom": 5.0, "centre_eV": -2.1, "lower_mark_eV": -3.8, "upper_mark_eV": -0.8}}, "states_at_the_fermi_level_per_eV_per_atom": 0.53, "mean_states_per_eV_per_atom_in_ranges_from_the_fermi_level": {"−1.5 to 0 eV": 1.42, "−0.3 to 0 eV": 0.64, "0 to 0.3 eV": 0.53, "0 to 1.5 eV": 1.01}, "shares_at_the_fermi_level_percent": {"V 3d": 70, "W 5d": 11, "Zr 4d": 3, "the rest": 15}, "states_at_the_fermi_level_per_eV_per_atom_of_its_element": {"Zr 4d": 0.2, "V 3d": 0.56, "W 5d": 0.24}}, "structure": {"cell": {"a": 5.003, "c": 8.097}, "sites": [["Zr", "1a", 0, 0, 0], ["V", "1b", "1/3", "2/3", 0.0615], ["V", "1b", "1/3", "2/3", 0.56], ["V", "3d", 0.1646, 0.8354, 0.3181], ["V", "3d", 0.5024, 0.4976, 0.8044], ["W", "1a", 0, 0, 0.6174], ["W", "1c", "2/3", "1/3", 0.1283], ["W", "1c", "2/3", "1/3", 0.5001]], "relaxed_in": "r²SCAN", "starting_structure": "a calculated one from the Alexandria database"}, "ground_state": {"method": "r²SCAN", "program": "our DFT code", "energy_above_hull_meV_per_atom": 39, "magnetic_order": "none"}, "notes_on_the_results": {"notes": ["Within 1.5 eV of the Fermi level the density of states, per eV and atom and averaged over about 0.1 eV, is highest (1.91) at −0.90 eV. It stays above half of that from −2.33 to −0.33 eV, which reaches beyond those 1.5 eV. Within 1.5 eV of the Fermi level it is lowest (0.53) at the Fermi level."]}, "run_times": {"this_property": ["Our DFT code, r²SCAN single point with density of states (12 atoms, 320 k-points, 1,800-point k-mesh for the density of states): 37 s on 16 vCPUs (AMD EPYC)."]}}